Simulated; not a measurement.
{"formula": "YMo2Ga2", "space_group": "I4/mmm", "property": "electric field gradients and quadrupole couplings", "method": {"name": "r²SCAN", "program": "dft", "known_error": "In our tests on 74 crystals, 83 quadrupole couplings of various elements lay typically 10% from the measured ones, and within 25% four times in five, though small ones can be far off."}, "notes": ["The gradients are for atoms at rest. Vzz is the tensor's principal value of largest size. A coupling is the size of eQVzz/h, for the isotope's tabulated quadrupole moment Q (Stone, IAEA, INDC(NDS)-0833, 2021)."], "caution": "Some of these results are doubtful; see the notes after them.", "structure": {"cell": {"a": 3.874, "c": 12.084}, "sites": [["Y", "2a", 0, 0, 0], ["Mo", "4d", 0, 0.5, 0.25], ["Ga", "4e", 0, 0, 0.3982]], "relaxed_in": "r²SCAN", "starting_structure": "a calculated one from the Alexandria database"}, "values": {"sites": {"Y": {"Vzz_1e21_V_per_m2": -1.67, "asymmetry": 0.0}, "Mo": {"Vzz_1e21_V_per_m2": -0.74, "asymmetry": 0.0, "isotope": "95Mo", "quadrupole_coupling_size_MHz": 0.392, "highest_NQR_line_MHz": 0.118}, "Ga": {"Vzz_1e21_V_per_m2": -1.93, "asymmetry": 0.0, "Vzz_axis": "along c (towards a neighbouring Ga)", "isotope": "69Ga", "quadrupole_coupling_size_MHz": 8.0, "highest_NQR_line_MHz": 4.0}}}, "ground_state": {"method": "r²SCAN", "program": "dft", "energy_above_hull_meV_per_atom": 107, "magnetic_order": "none"}, "notes_on_the_results": {"notes": ["By Löwdin's projections, Ga's p orbital along the axis of Vzz holds 0.84 electrons, and the two across it 0.83 each on average. These counts move charge from anions to cations, so they compare only between sites with like neighbours, and to about 0.03 electron. In our tests an imbalance of under 0.2 electron followed the gradient poorly.", "At Y and Mo, a coarser mesh of k-points may change the gradient by up to a quarter, or by 0.04 × 10²¹ V/m² where it is small."]}, "run_times": {"this_property": ["r²SCAN single point with electric field gradients, 2 runs (5 atoms): 15 s (2,304 k-points) and 22 s (4,608 k-points) on 4 vCPUs (AMD EPYC).", "r²SCAN single point (5 atoms, 972 k-points): 9 s on 4 vCPUs (AMD EPYC).", "Together these used 3.1 vCPU-minutes."]}}